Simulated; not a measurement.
{"formula": "Zr4CoSi", "space_group": "P4/mcc", "property": "plasma frequency and Fermi velocity", "method": {"name": "r²SCAN", "program": "The DFT code and BoltzTraP2 26.3.1", "known_error": "In our tests on 28 metals, its plasma frequencies missed the measured ones by 13% in the median and were mostly too high, most of all in the magnets Fe and FeSn, at 1.7 and 2.6 times the measured."}, "notes": ["BoltzTraP2 interpolated the bands from 4048 irreducible k-points. The sums over the Fermi surface are at 300 K, without spin–orbit coupling. The plasma frequency is Drude's, unscreened. All electrons are taken to have one mean free path λ, which isn't calculated. Correlations that make electrons heavier are left out.", "These are the figures of the magnetic order that is given, and can change much with that order.", "The remaining notes are on the crystal's structure and ground state.", "r²SCAN puts the magnetic metals Cr, Fe and Co too low in energy beside many of their compounds, so one that has been made can seem unstable, most of all where that element is among its competing phases.", "r²SCAN can give a metal moments that are too large, or that the real one lacks, and can choose the wrong order."], "caution": "The crystal's structure or ground state is in some doubt; see the notes after the results.", "values": {"plasma_frequency_eV": 2.54, "rms_fermi_velocity_1e5_m_per_s": 2.29, "resistivity_times_mean_free_path_1e-16_ohm_m2": 19.5, "lowest_plasma_frequency_eV": 2.26, "highest_plasma_frequency_eV": 3.03, "resistivity_times_mean_free_path_along_best_axis_1e-16_ohm_m2": 14.5, "resistivity_times_mean_free_path_along_worst_axis_1e-16_ohm_m2": 23.7, "spin_polarisation_of_current_percent": -5}, "structure": {"cell": {"a": 6.517, "c": 5.36}, "sites": [["Zr", "8m", 0.1558, 0.3297, 0], ["Co", "2a", 0, 0, 0.25], ["Si", "2c", 0.5, 0.5, 0.25]], "relaxed_in": "r²SCAN", "starting_structure": "a calculated one from the Alexandria database"}, "ground_state": {"method": "r²SCAN", "program": "dft", "energy_above_hull_meV_per_atom": 79, "magnetic_order": "ferrimagnetic", "kind_of_order_is_decided_in_this_method": false}, "notes_on_the_results": {"notes": ["The plasma frequency is 2.26 eV in the ab plane and 3.03 along c, with a root mean square of 2.54.", "The resistivity times λ is 23.7 × 10⁻¹⁶ Ω m² in the ab plane and 14.5 along c, with a harmonic mean of 19.5.", "The mean plasma frequency is 1.75 eV for the majority spin and 1.84 eV for the minority spin, which add in squares. In these sums the two spins have 0.53 and 0.37 states per eV and atom, with root-mean-square velocities of 2.06 and 2.58 × 10⁵ m/s. With one relaxation time, the current's spin polarisation is 5%, in favour of the minority spin.", "The remaining notes are on the crystal's structure and ground state.", "The magnetic order is undecided, since the lowest states are too close to rank with confidence."]}, "run_times": {"this_property": ["r²SCAN single point with band energies, 19 runs (12 atoms, 384 k-points, spin-polarised): from 21 s (bands at 42 k-points) to 50 s (bands at 578 k-points) on 16 vCPUs (AMD EPYC), summing to 13 min.", "BoltzTraP2, band interpolation and Boltzmann transport, 5 runs (12 atoms): from 5 s (20 bands, 42 irreducible k-points) to 20 s (21 bands, 1,504 irreducible k-points) on 4 vCPUs (Intel Xeon), summing to 42 s.", "BoltzTraP2, band interpolation and Boltzmann transport (12 atoms, 21 bands, 4,048 irreducible k-points): 99 s on 32 vCPUs (AMD EPYC).", "Together these used 4.3 vCPU-hours."]}}